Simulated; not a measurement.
{"formula": "SrCoO2Br", "space_group": "Cmcm", "property": "magnetocrystalline anisotropy and orbital moments", "method": {"name": "r²SCAN with spin–orbit coupling, in the projected form, by second variation", "program": "dft", "known_error": "Our tests hardly cover such a crystal, and so don't give its error. r²SCAN has no unique form for spins that can tilt. On 60 random magnets with small cells, in the DFT code but with older PAW data and coarser k-meshes, the spin–orbit part in its multicollinear form, which we trust less, differed from the projected form's by a median of 21%, and had the other sign for 6. In the projected form, second variation came within 10% of self-consistent runs for 56 of the 58 of those that had both."}, "notes": ["These values belong to the calculated collinear order, which may well not be the real one, and another order would have others.", "Spin–orbit coupling is added to the collinear state by second variation. In r²SCAN the spin moments within atomic spheres are Co ±1.63 μB. This calculation leaves out the U, so its moments and gap differ from the ground state's. Without spin–orbit coupling, and on a rough k-mesh, the gap is about 1.3 eV.", "The anisotropy is for 0 K, and includes the dipolar energy. We haven't tested the orbital moments against measurements.", "The remaining notes are on the crystal's structure and ground state.", "In our tests on oxides, the gap in r²SCAN with a U missed measured ones by 0.5 eV on average, and was about as often too wide as too narrow.", "r²SCAN+U can choose the wrong magnetic order, or give one to a crystal that really has none."], "caution": "Some of these results are doubtful; see the notes after them.", "values": {"anisotropy_constant_MJ_per_m3": 0.016, "anisotropy_energy_meV_per_magnetic_atom": 0.0096, "hard_axis": "b", "direction_is_clear_of_the_known_error": false, "orbital_moments_μB": {"spins along c": {"Co": 0.094}, "spins along a": {"Co": 0.093}}}, "structure": {"cell": {"a": 5.606, "b": 12.909, "c": 5.368}, "sites": [["Sr", "4c", 0, 0.1171, 0.25], ["Co", "4c", 0, 0.4885, 0.25], ["O", "8e", 0.2792, 0, 0], ["Br", "4c", 0, 0.7511, 0.25]], "relaxed_in": "r²SCAN+U (U = 2.3 eV on Co)", "starting_structure": "a calculated one from the Alexandria database"}, "ground_state": {"method": "r²SCAN+U", "program": "dft", "energy_above_hull_meV_per_atom": 15, "magnetic_order": "antiferromagnetic"}, "notes_on_the_results": {"notes": ["In the calculated order, spins are opposed in all of the Co–Co pairs at 2.70 Å. The real crystal's pattern can be another.", "These values may be far off, even in sign, since it is an insulator whose Co has 4 of one spin's d orbitals, and 2 of the other's, over 80% full.", "The easiest direction comes out as c. Spins along a cost 0.010 meV per magnetic atom more, and along b, the hardest, 1.166. The barrier between the first two is K = 0.016 MJ/m³. K is less than semilocal functionals usually miss by in an insulator, so which direction is easier isn't settled.", "In meV per magnetic atom, the energy along a less that along c is made of +0.0311 from spin–orbit coupling in second variation and −0.0215 from the dipolar fields between the atoms (without a sample's shape). Half the change in each element's spin–orbit energy is Sr +0.0000, Co +0.0303, O +0.0050, Br −0.0039. That splits what two elements cause together equally between them, and would add up to the first part if second order were exact.", "Orbital moments are means over a site's atoms, projected on orthogonalised (Löwdin) atomic orbitals, in second variation, and positive where parallel to the atom's spin.", "The dipolar part is summed over the spin density of the run without spin–orbit coupling. It leaves out each atom's field on itself, taking an atom to be all the points that lie nearest to it. With touching spheres as the atoms, it would be −0.0220 meV per magnetic atom, in place of −0.0215.", "In its projected form, r²SCAN sees the spin density only along the direction that is being tested, so a tilt of the spins away from that direction has no exchange field.", "The finest k-mesh has 384 points, with a smearing of 0.05 eV. The directions are compared by their free energies at that smearing. The PAW data and the cutoff, of 594 eV, are the defaults of the DFT code."]}, "run_times": {"this_property": ["r²SCAN single point (10 atoms, 48 k-points, spin-polarised): 35 s on 4 vCPUs (Intel Xeon).", "NumPy and SciPy, dipolar sum over the spin density: 12 s on 4 vCPUs (Intel Xeon).", "r²SCAN single point with force-theorem magnetic anisotropy, continued from the converged state, 2 runs (10 atoms, 48 k-points, spin-polarised): 88 s and 3.9 min (384-point k-mesh for the non-self-consistent bands) on 4 vCPUs (Intel Xeon).", "Together these used 24 vCPU-minutes."]}}